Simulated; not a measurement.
{"formula": "PbGd2Br2", "space_group": "P-3m1", "property": "a calculation that gave no result", "of": {"calculation": "magnetocrystalline anisotropy", "settings": {"functional": "r2SCAN", "self-consistent": true}}, "method": {"name": "magnetocrystalline anisotropy, for the crystal as relaxed in r²SCAN+rVV10", "program": "dft"}, "notes": ["The remaining notes are on the crystal's structure and ground state.", "Without spin–orbit coupling, the gap in r²SCAN+rVV10 of a compound of Pb, Bi or Po can be far wider than the real one, as it is in PbTe and Bi₂Te₃.", "With spin–orbit coupling a gap in r²SCAN+rVV10 is usually too narrow, so it needn't be nearer the real one than the gap without.", "r²SCAN+rVV10 can choose the wrong magnetic order, or give one to a crystal that really has none."], "structure": {"cell": {"a": 4.34, "c": 9.833}, "sites": [["Pb", "1a", 0, 0, 0], ["Gd", "2d", "1/3", "2/3", 0.1804], ["Br", "2d", "1/3", "2/3", 0.6519]], "relaxed_in": "r²SCAN+rVV10", "starting_structure": "a calculated one from the Alexandria database"}, "ground_state": {"method": "r²SCAN+rVV10", "program": "dft", "energy_above_hull_meV_per_atom": 43, "magnetic_order": "antiferromagnetic"}, "notes_on_the_results": {"notes": ["The anisotropy is not settled, since in the self-consistent runs with spin–orbit coupling it has next to no gap. Second variation gives K = −0.47 MJ/m³, which isn't given as a value. Spin–orbit coupling is added to the collinear state by second variation. In r²SCAN the spin moments within atomic spheres are Gd ±7.07 μB. Without spin–orbit coupling, and on a rough k-mesh, the gap is about 0.2 eV. The finest k-mesh has 2,916 points, with 96 empty bands and a smearing of 0.05 eV."]}, "run_times": {"this_calculation": ["r²SCAN single point with force-theorem magnetic anisotropy, 2 runs (5 atoms, 108 k-points, spin-polarised): 2.3 min and 6.5 min (864-point k-mesh for the non-self-consistent bands) on 4 vCPUs (Intel Xeon).", "r²SCAN single point with force-theorem magnetic anisotropy (5 atoms, 108 k-points, 2,916-point k-mesh for the non-self-consistent bands, spin-polarised): 3.0 min on 16 vCPUs (Intel Xeon).", "pymatgen, Ewald sums of magnetic dipoles: 1 s on 4 vCPUs (AMD EPYC).", "r²SCAN+SOC single point (5 atoms, 864 k-points): 4.1 min on 16 vCPUs (Intel Xeon).", "Together these used 2.5 vCPU-hours."]}}